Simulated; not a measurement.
{"formula": "Co2VGa", "space_group": "Fm-3m", "property": "magnetocrystalline anisotropy and orbital moments", "method": {"name": "r²SCAN with spin–orbit coupling, by second variation with a local stand-in for r²SCAN's exchange–correlation kernel in the spins' response", "program": "dft", "known_error": "We haven't tested its orbital moments against measurements."}, "notes": ["Orbital moments are means over a site's atoms, within atomic spheres, in second variation, and positive where parallel to the atom's spin.", "The finest k-mesh has 729 points, with 39 empty bands and a smearing of 0.1 eV.", "The remaining notes are on the crystal's structure and ground state.", "r²SCAN can give a metal moments that are too large, or that the real one lacks, and can choose the wrong order."], "structure": {"cell": {"a": 5.718}, "sites": [["Co", "8c", 0.25, 0.25, 0.25], ["V", "4a", 0, 0, 0], ["Ga", "4b", 0.5, 0.5, 0.5]], "relaxed_in": "r²SCAN", "starting_structure": "a measured one from the Crystallography Open Database"}, "values": {"anisotropy_constant_MJ_per_m3": null, "spin_magnetisation_T": 0.5, "orbital_moments_μB": {"spins along a": {"Co": 0.023, "V": -0.011}}}, "measured": ["Measured: saturation moment per atom 0.48 μB (L2_1 Heusler).", "Measured: saturation moment per atom 0.4825 μB (L2_1 cubic full Heusler, 0 K, vibrating sample magnetometry).", "Measured: saturation moment per atom 0.48 μB."], "ground_state": {"method": "r²SCAN", "program": "dft", "energy_above_hull_meV_per_atom": 0, "magnetic_order": "ferromagnetic"}, "notes_on_the_results": {"notes": ["Spin–orbit coupling is added to the collinear state by second variation. In r²SCAN the spin moments within atomic spheres are Co 1.12 μB.", "The crystal and its order are cubic, so to second order in the coupling no direction is favoured. The fourth-order constant that is left isn't calculated. In a metal it is usually some hundredths of a MJ/m³, but can be much more where an atom has a large orbital moment."]}, "run_times": {"this_property": ["r²SCAN single point with force-theorem magnetic anisotropy (4 atoms, 9×9×9 k-mesh, spin-polarised): 18 s on 4 vCPUs (Intel Xeon)."]}}